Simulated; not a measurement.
{"formula": "CuNiSbS3", "space_group": "P2_12_12_1", "property": "point defect", "of": {"defect": "Ni on Cu's site"}, "method": {"name": "DD-RSH-CAM supercell at one k-point, with the atoms held where r²SCAN left them after a search in PBEsol, and corrected for its size", "program": "VASP 6.6.1, with our DFT code for the band gap and the permittivities, and pydefect 0.10.1 for the correction"}, "notes": ["Charges from +3 to −1 were calculated, in a supercell of 96 atoms whose images lie 12.3 Å apart. There, at one mean-value k-point, away from Γ, VASP relaxed 25 defect structures with PBEsol, and then, with r²SCAN, the best at each charge that the defect held. A relaxation stops, often at its first step in the second functional, once it is predicted to gain under 4 meV more in the first or 8 meV in the second, and that gain is counted. One that runs out of steps may have up to 50 meV left. The size correction (after Kumagai and Oba) uses a static permittivity of 22 to 29 by axis, from our DFT code's perturbation theory with r²SCAN. That functional gives this crystal a direct gap of only 0.50 eV, so the permittivity is a rough one, from a coarse k-mesh that avoids the points of high symmetry.", "The remaining notes are on the crystal's structure and ground state.", "r²SCAN puts Cu's and Ag's filled d levels too high, so such a compound's gap is typically 0.6 to 1.1 eV too narrow, and can close."], "caution": "Some of these results are doubtful; see the notes after them.", "values": {"stable_charges": null, "transition_levels": null}, "structure": {"cell": {"a": 4.907, "b": 7.44, "c": 12.326}, "sites": [["Cu", "4a", 0.0201, 0.1209, 0.4366], ["Ni", "4a", 0.0081, 0.6291, 0.7488], ["Sb", "4a", 0.0458, 0.1275, 0.1331], ["S", "4a", 0.2146, 0.1253, 0.9094], ["S", "4a", 0.223, 0.6296, 0.9075], ["S", "4a", 0.2191, 0.3768, 0.7045]], "relaxed_in": "r²SCAN", "starting_structure": "a calculated one from the Materials Project"}, "ground_state": {"method": "r²SCAN", "program": "our DFT code", "energy_above_hull_meV_per_atom": 0, "magnetic_order": "none"}, "notes_on_the_results": {"notes": ["Those differ slightly, which adds to the error of any difference between the runs, and can by itself fail a check.", "VASP then ran DD-RSH-CAM on three of the defect's structures and on the perfect cell, with the atoms held. Those are the states that were stable in r²SCAN or might become so, with any other spin that lay lowest in PBEsol but that neither of the two could hold, and the hybrid hasn't tested any other charge. The valence-band top is the perfect cell's highest level, moved by r²SCAN's step from its k-point to the true top, and the gap of 1.8 eV is DD-RSH-CAM's by our DFT code. These values leave out spin–orbit coupling, which narrows the ground state's gap by 0.02 eV. DD-RSH-CAM's share of exact exchange falls from 100% at short range to 5% at long range, which is the inverse of the crystal's electronic permittivity, and is half way between at 0.4 Å. Where a band edge is made of d levels whose shell isn't full, DD-RSH-CAM's gap can be far too wide: by 1 to 3 eV in the monoxides from MnO to NiO (Liu et al., 2020, J. Phys.: Condens. Matter 32, 015502). In our tests it is 0.7 eV too wide in TiO₂, whose shell is empty, and in LiCoO₂, whose cobalt has no moment, it is 6.5 eV where HSE06 gives 4.2. In our tests DD-RSH-CAM gives Cu₂O its measured gap, but makes those of CuCl, CuBr and CuI 0.5 to 0.8 eV too wide.", "Its levels in DD-RSH-CAM aren't settled, since not every run finished soundly.", "Counting from the valence-band top, the study from r²SCAN's energies, in HSE06's gap of 1.4 eV, has (+1/0) at 0.71 eV; (0/−1) at 1.08 eV. That puts (+1/0) 0.71 eV and (0/−1) 0.34 eV below HSE06's conduction-band bottom.", "These further numbers aren't settled. By DD-RSH-CAM's own states, at 0 and −1, the charge is 0 throughout the gap."], "on_the_method": {"known_error": "This sort of defect wasn't checked systematically, but donors' levels deeper than 0.1 eV were 0.4 eV from measured ones on average, and anion vacancies' 0.2 eV."}}, "run_times": {"this_property": ["Our DFT code, r²SCAN DFPT permittivity and Born charges with their ground state (24 atoms, 108 k-points, further k-points of its own for the field's response): 4.8 min on 16 vCPUs (AMD EPYC).", "Our DFT code, RPA@r²SCAN dielectric matrix at one q-point with its ground state (24 atoms, 2 k-points, 1,877 empty bands, 150 eV screening cutoff): 87 s on 16 vCPUs (AMD EPYC).", "Our DFT code, DD-RSH-CAM single point (24 atoms, 54 k-points): 5.5 min on 32 vCPUs (AMD EPYC).", "Our DFT code, DD-RSH-CAM's screened stand-in single point with band energies (24 atoms, 54 k-points, bands at 5 k-points): 9.6 min on 32 vCPUs (AMD EPYC).", "Our DFT code, r²SCAN single point (24 atoms, 24 k-points): 29 s on 4 vCPUs (AMD EPYC).", "Our DFT code, HSE06 single point with band energies (24 atoms, 54 k-points, bands at 5 k-points): 7.3 min on 32 vCPUs (AMD EPYC).", "Our DFT code, r²SCAN single point with band energies (24 atoms, 48 k-points, bands at 4 k-points): 46 s on 4 vCPUs (AMD EPYC).", "Our DFT code, r²SCAN DFPT permittivity and Born charges with their ground state (24 atoms, 30 k-points): 20 min on 16 vCPUs (AMD EPYC).", "Our DFT code, r²SCAN DFPT Γ-point phonons with their ground state (24 atoms, 30 k-points): 3.2 h on 16 vCPUs (AMD EPYC).", "pydefect, finite-size charge corrections, 25 runs: 2 to 4 s each on 4 vCPUs (AMD EPYC), summing to 75 s.", "Its runs, timed or not, include those on the perfect crystal, and the semilocal search for the defect's structures."]}}